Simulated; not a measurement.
{"formula": "CuAg2", "space_group": "P4/nmm", "property": "plasma frequency and Fermi velocity", "method": {"name": "r²SCAN", "program": "The DFT code and BoltzTraP2 26.3.1", "known_error": "In our tests on 28 metals, its plasma frequencies missed the measured ones by 13% in the median and were mostly too high, most of all in the magnets Fe and FeSn, at 1.7 and 2.6 times the measured."}, "notes": ["BoltzTraP2 interpolated the bands from 207 irreducible k-points. The sums over the Fermi surface are at 300 K, without spin–orbit coupling. The plasma frequency is Drude's, unscreened. All electrons are taken to have one mean free path λ, which isn't calculated. Correlations that make electrons heavier are left out."], "caution": "The crystal's structure or ground state is in some doubt; see the notes after the results.", "structure": {"origin_choice": 2, "cell": {"a": 2.857, "c": 11.283}, "sites": [["Cu", "2c", 0.25, 0.25, 0.0624], ["Ag", "2c", 0.25, 0.25, 0.407], ["Ag", "2c", 0.25, 0.25, 0.7795]], "relaxed_in": "r²SCAN", "starting_structure": "a calculated one from the Open Quantum Materials Database"}, "values": {"plasma_frequency_eV": 8.26, "rms_fermi_velocity_1e5_m_per_s": 12.4, "resistivity_times_mean_free_path_1e-16_ohm_m2": 9.22, "lowest_plasma_frequency_eV": 8.09, "highest_plasma_frequency_eV": 8.6, "resistivity_times_mean_free_path_along_best_axis_1e-16_ohm_m2": 9.15, "resistivity_times_mean_free_path_along_worst_axis_1e-16_ohm_m2": 9.25}, "ground_state": {"method": "r²SCAN", "program": "dft", "energy_above_hull_meV_per_atom": 53, "magnetic_order": "none"}, "notes_on_the_results": {"notes": ["The plasma frequency is 8.09 eV in the ab plane and 8.60 along c, with a root mean square of 8.26. On their own k-mesh, these sums have 0.26 states per eV and atom at the Fermi level.", "The resistivity times λ is 9.25 × 10⁻¹⁶ Ω m² in the ab plane and 9.15 along c, with a harmonic mean of 9.22.", "The remaining notes are on the crystal's structure and ground state.", "Another structure of this formula, one from OQMD in space group I4/mmm, lies 11 meV per atom below the crystal."]}, "run_times": {"this_property": ["r²SCAN single point with band energies, 3 runs (6 atoms, 484 k-points): from 14 s (bands at 90 k-points) to 30 s (bands at 320 k-points) on 4 vCPUs (AMD EPYC), summing to 62 s.", "BoltzTraP2, band interpolation and Boltzmann transport, 2 runs (6 atoms, 6 bands): 12 s (90 irreducible k-points) and 12 s (207 irreducible k-points) on 4 vCPUs (AMD EPYC).", "Together these used 5.7 vCPU-minutes."]}}